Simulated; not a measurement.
{"reaction": "[Cr(H₂O)₆]³⁺ + C₂H₃N₃ ⇌ [Cr(C₂H₃N₃)(H₂O)₅]³⁺ + H₂O", "what": "Binding of C₂H₃N₃, to give Cr(III) with 1 × 1,2,4-triazole, at a net charge of +3", "ligand": {"name": "1,2,4-triazole", "as_a_neutral_molecule": "C₂H₃N₃", "SMILES_without_its_movable_protons,_and_with_its_donors_numbered": "c1[n:3]c[n-:1][n:2]1"}, "about": "An equilibrium in water at 25 °C and infinite dilution, of the sort that decides what wet etches, cleans and polishes dissolve and keep in solution. A complex here has one central atom, and is given in its lowest form found, with whatever number of bound waters that has. Ions and ligands are crossed to fill series, so many of these species would really precipitate, polymerise or react further, or form too slowly to be seen, and none of that is considered.", "series": ["Binding of C₂H₃N₃, to give M(III) with 1 × 1,2,4-triazole, at a net charge of +3", "Binding of L, with a charge of 0, to give Cr(III) with 1 × L, at a net charge of +3", "Binding of C₂H₃N₃, to give Cr(III) with n × 1,2,4-triazole, at a net charge of +3"], "method": {"solvent": "There are two models of the water, both inside a continuum. The fuller one gives each solute 12 explicit outer waters, beyond any that are bound to its centre. The other has no outer waters. The continuum has no hydrogen bonds, and hydrates small or highly charged ions too weakly, so without outer waters a reaction that neutralises charge is often too favourable by many powers of ten.", "structures": "The learned potential OrbMol-v2, with a cheap continuum and corrections from DFT, searched the number of bound waters, the donors, the protons' places, the shape and the conformation. The lowest forms were then relaxed in B3LYP-D4 by PySCF, in C-PCM water with SMD's radii, with def2-SVP on H to F, def2-TZVP on heavier atoms (less the main groups' f functions), and diffuse functions on N, chalcogens and halogens. They were ranked by their free energy in ωB97M-V, the main method, less 8 kJ/mol for each bound water, which is our estimate of its gain from outer waters. The lowest was given outer waters, as were any close second and any likely form with one or two more bound waters, which may last only among outer ones. The lowest of those was then taken, by that method and the potential's vibrations, or by DFT's own where those were in doubt. It's used in every method. The model with no outer waters uses the form from which that cluster was begun, which needn't be its own lowest. Except under its clusters, a species is described below as it is with no outer waters.", "outer_waters": "The learned potential searched about 250 arrangements of the outer waters on that form, and B3LYP-D4 relaxed the whole of the likeliest cluster in which the solute keeps its protons and ligands. Its vibrations are from one-sided differences of DFT's forces, less the potential's estimate of their anharmonic error. A solute X has the chemical potential of X(H₂O)₁₂, less that of (H₂O)₁₂ at a twelfth of the liquid's concentration. One minimum so stands for the liquid's many arrangements. Bound waters may come off as it relaxes, which leaves more than 12 outer ones, and those further ones are subtracted at water's own chemical potential. The solute's conformation isn't searched again among the waters, so it may keep an inner hydrogen bond that they would really open. A free ligand, or an ion with only water's ligands, usually has the mean of two or three independent searches. Any CCSD(T) value with outer waters is ωB97M-V's, plus what CCSD(T) changes in the reaction without them, in which each proton is for this counted as H₃O⁺ less H₂O. There is none if a species has another form among the waters.", "free_energies": "All methods share the terms for nuclear motion: a rigid rotor with B3LYP-D4's unscaled harmonic vibrations, from differences of its forces, with Grimme's free-rotor entropy for modes under about 100 cm⁻¹. Small imaginary wavenumbers, which waters' nearly free turns often give, count as real. The terms include the spin's multiplicity and the symmetry number, which for a complex and its clusters is that of its donors on the nearest ideal polyhedron, halved if it's chiral and its ligand isn't. A linear complex has the whole molecule's, if that is larger. Other forms, conformers and orbital degeneracy aren't counted. Solutes are at 1 mol/L, and water is the pure liquid.", "energies": "Final energies are single points by PySCF, in the def2-TZVPD basis with density fitting, in SMD's continuum of water at 25 °C, with SMD18's radii for Br and I and at least 2 Å for each metal. Elements past Kr have def2's scalar-relativistic core potentials, and there is no other relativity, no spin–orbit coupling and no counterpoise correction. The second continuum is C-PCM, with 1.2 times the van der Waals radii (1.32 Å for H, and at least 2.4 Å for metals) and no surface tensions. The values in a vacuum are on the same structures. There most ions with two or more negative charges don't bind their last electrons, which only the basis holds in. Open shells are unrestricted. Several fillings of the centre's open shell were tried where its levels lie close.", "water": "With outer waters, a water molecule's chemical potential is the step from (H₂O)₁₂ to (H₂O)₁₃, by the means of about 16 searches of each. Without them, it's that of one molecule in the continuum, at 55.34 mol/L.", "properties": "Charges, spins and Wiberg's bond orders are of ωB97M-V's orbitals in SMD, in intrinsic atomic orbitals that are built on the free atoms' Hartree–Fock orbitals. The frontier levels are that calculation's too, where the lowest empty one is often a diffuse state, and the dipole is about the centre of mass.", "tests": "Of 464 species that were searched again with twice the starts, 13 came out over 14 kJ/mol lower with outer waters, which is 2.5 powers of ten in a constant, and 13 as much higher. The largest fall was 25 kJ/mol. Of 925 searches of outer waters on ions that had several, 1 ended over 25 kJ/mol above their middle one, or the lower of two. Such a stray is left out, but wouldn't be noticed in a complex with a ligand, which nearly always has only one. In 189 reactions with no outer waters, ωB97M-V/def2-QZVPPD was 2.9 kJ/mol from the main method on average (4.2% of their free energies' mean size). In 189 reactions with no outer waters, ωB97M-V by Psi4 was 0.9 kJ/mol from the main method on average (1.3% of their free energies' mean size).", "runs": "The runs below include those on rival forms, whose warnings needn't apply to the forms that are used."}, "results": [{"model": "with 12 outer waters", "equation": "[Cr(H₂O)₆]³⁺ + C₂H₃N₃ ⇌ [Cr(C₂H₃N₃)(H₂O)₅]³⁺ + H₂O", "known_error": "Against 553 binding constants that were measured, or follow from measured constants, ωB97M-V's values with 12 outer waters were 2.5 powers of ten off on average (50% of their mean size), with a mean error of +1.8. The other methods' average misses were: PBE0-D3(BJ) 3.3, r²SCAN-D4 2.9, CCSD(T) 2.5 (on 131). Between like-charged cases that differ only in the ion or the ligand, the 2741 changes were off by 67% of their measured mean size, and 92% of the 1754 of a power of ten or more had the right sign. Within one oxidation state, the 2708 changes were off by 67% of their measured mean size, and 92% of the 1736 of a power of ten or more had the right sign. The check of ωB97M-V, whose marks were 2 powers of ten, 50% and 85%, was missed. For the 270 with a ligand that we class, like this one, as binding by one donor, the mean error was +0.3, with a standard deviation of 1.9. For the 16 with this ion, the mean error was +0.8, with a standard deviation of 3.0. Too few have this case's charges or this ligand to give an error for those.", "scatter": "Independent searches of one solute's outer waters scatter by about 6 kJ/mol, which here is a standard deviation of about 1.3 in the value.", "log₁₀ K of binding": {"ωB97M-V": 3.9, "PBE0-D3(BJ)": 3.7, "r²SCAN-D4": 3.7}, "agreement": "The 3 methods agree in sign, and span 0.2, or 5% of ωB97M-V's value. They share the structures and the model of the water, whose errors aren't in that spread."}, {"model": "with no outer waters", "equation": "[Cr(H₂O)₆]³⁺ + C₂H₃N₃ ⇌ [Cr(C₂H₃N₃)(H₂O)₅]³⁺ + H₂O", "known_error": "Against 553 binding constants that were measured, or follow from measured constants, ωB97M-V's values with no outer waters were 9.3 powers of ten off on average (185% of their mean size), with a mean error of +9.3. The other methods' average misses were: PBE0-D3(BJ) 10.0, r²SCAN-D4 10.1, LC-ωPBE-D3(BJ) 10.4, CCSD(T) 9.1 (on 188). Between like-charged cases that differ only in the ion or the ligand, the 2741 changes were off by 121% of their measured mean size, and 93% of the 1754 of a power of ten or more had the right sign. Within one oxidation state, the 2708 changes were off by 120% of their measured mean size, and 93% of the 1736 of a power of ten or more had the right sign. The check of ωB97M-V, whose marks were 2 powers of ten, 50% and 85%, was missed. For the 270 with a ligand that we class, like this one, as binding by one donor, the mean error was +6.9, with a standard deviation of 5.1. For the 16 with this ion, the mean error was +14.1, with a standard deviation of 9.2. Too few have this case's charges or this ligand to give an error for those.", "log₁₀ K of binding": {"ωB97M-V": 3.1, "PBE0-D3(BJ)": 3.9, "r²SCAN-D4": 2.9, "LC-ωPBE-D3(BJ)": 4.6}, "agreement": "The 4 methods agree in sign, and span 1.7, or 55% of ωB97M-V's value. They share the structures and the model of the water, whose errors aren't in that spread.", "in_another_continuum": {"ωB97M-V in C-PCM": 6.6}}], "free_energy's_parts_kJ_per_mol": {"ωB97M-V energy in a vacuum": -165.1, "ωB97M-V SMD solvation": 134.8, "B3LYP-D4 nuclear motion, with spin and symmetry": 12.3, "total with no outer waters": -17.9, "ωB97M-V change to the model with outer waters": -4.6, "total with 12 outer waters": -22.5}, "species": [{"species": "[Cr(H₂O)₆]³⁺", "spin": "quartet", "spins_tried": ["quartet"], "ωB97M-V_⟨S²⟩": 3.763, "coordination_number": 6, "shape": "octahedral", "bonds_to_the_centre": [{"donor": "H₂O", "B3LYP-D4_lengths_Å": [1.988, 1.991, 1.991, 1.993, 1.995, 1.996], "ωB97M-V_bond_orders": [0.37, 0.37, 0.37, 0.37, 0.36, 0.36]}], "ωB97M-V_charges_e": {"Cr": 1.64, "H₂O, on average": 0.23}, "ωB97M-V_spin_on_the_centre": 2.94, "most_positive_proton": {"on": "O", "ωB97M-V_charge_e": 0.457, "B3LYP-D4_bond_length_Å": 0.974}, "ωB97M-V_levels_eV": {"highest filled": -12.449, "lowest empty": -0.584}, "ωB97M-V_dipole_D": 4.31, "ωB97M-V_SMD_solvation_energy_kJ_per_mol": -1988.0, "B3LYP-D4_zero_point_energy_kJ_per_mol": 400.4, "symmetry_number": 24, "searched": {"relaxations by the learned potential": 264, "constitutions ranked by DFT": 5, "forms that DFT began to relax": 3}, "its_clusters_with_outer_waters": [{"hydrogen_bonds_given_to_the_outer_waters": 12, "hydrogen_bonds_taken_from_them": 3, "ωB97M-V_charge_on_them_e": 1.01, "B3LYP-D4_bonds_to_the_centre_Å": {"H₂O": [1.98, 1.987, 1.99, 2.017, 2.017, 2.024]}, "ωB97M-V_chemical_potential_less_that_with_no_outer_waters_kJ_per_mol": -96.3}, {"hydrogen_bonds_given_to_the_outer_waters": 12, "hydrogen_bonds_taken_from_them": 2, "ωB97M-V_charge_on_them_e": 1.02, "B3LYP-D4_bonds_to_the_centre_Å": {"H₂O": [1.986, 1.995, 1.997, 2.0, 2.007, 2.009]}, "ωB97M-V_chemical_potential_less_that_with_no_outer_waters_kJ_per_mol": -104.4}, {"hydrogen_bonds_given_to_the_outer_waters": 12, "hydrogen_bonds_taken_from_them": 2, "ωB97M-V_charge_on_them_e": 1.03, "B3LYP-D4_bonds_to_the_centre_Å": {"H₂O": [1.986, 1.988, 1.999, 2.001, 2.006, 2.012]}, "ωB97M-V_chemical_potential_less_that_with_no_outer_waters_kJ_per_mol": -103.5}]}, {"species": "C₂H₃N₃", "spin": "singlet", "the_ligands'_movable_protons_are_on": {"ring N (like atom 1)": 1}, "most_positive_proton": {"on": "N", "ωB97M-V_charge_e": 0.378, "B3LYP-D4_bond_length_Å": 1.02}, "ωB97M-V_most_negative_donor's_charge_e": -0.51, "ωB97M-V_levels_eV": {"highest filled": -10.079, "lowest empty": 1.347}, "ωB97M-V_dipole_D": 4.02, "ωB97M-V_SMD_solvation_energy_kJ_per_mol": -46.5, "B3LYP-D4_zero_point_energy_kJ_per_mol": 157.5, "symmetry_number": 1, "searched": {"relaxations by the learned potential": 132, "constitutions ranked by DFT": 2, "forms that DFT began to relax": 2}, "its_clusters_with_outer_waters": [{"hydrogen_bonds_given_to_the_outer_waters": 1, "hydrogen_bonds_taken_from_them": 3, "ωB97M-V_charge_on_them_e": -0.1, "ωB97M-V_chemical_potential_less_that_with_no_outer_waters_kJ_per_mol": 20.5}, {"hydrogen_bonds_given_to_the_outer_waters": 1, "hydrogen_bonds_taken_from_them": 3, "ωB97M-V_charge_on_them_e": -0.1, "ωB97M-V_chemical_potential_less_that_with_no_outer_waters_kJ_per_mol": 21.4}, {"hydrogen_bonds_given_to_the_outer_waters": 1, "hydrogen_bonds_taken_from_them": 2, "ωB97M-V_charge_on_them_e": -0.1, "ωB97M-V_chemical_potential_less_that_with_no_outer_waters_kJ_per_mol": 20.8}]}, {"species": "[Cr(C₂H₃N₃)(H₂O)₅]³⁺", "spin": "quartet", "spins_tried": ["quartet"], "ωB97M-V_⟨S²⟩": 3.765, "coordination_number": 6, "shape": "octahedral", "opposite_each_other": ["H₂O and H₂O", "H₂O and H₂O", "H₂O and ring N (like atom 3) of C₂H₃N₃"], "bonds_to_the_centre": [{"donor": "ring N (like atom 3) of C₂H₃N₃", "B3LYP-D4_lengths_Å": [2.023], "ωB97M-V_bond_orders": [0.44]}, {"donor": "H₂O", "B3LYP-D4_lengths_Å": [1.994, 1.995, 1.997, 1.997, 2.015], "ωB97M-V_bond_orders": [0.36, 0.36, 0.36, 0.36, 0.33]}], "ωB97M-V_charges_e": {"Cr": 1.59, "C₂H₃N₃": 0.3, "H₂O, on average": 0.22}, "ωB97M-V_spin_on_the_centre": 2.96, "the_ligands'_movable_protons_are_on": {"ring N (like atom 1)": 1}, "most_positive_proton": {"on": "O", "ωB97M-V_charge_e": 0.456, "B3LYP-D4_bond_length_Å": 0.974}, "ωB97M-V_levels_eV": {"highest filled": -10.96, "lowest empty": -0.473}, "ωB97M-V_dipole_D": 15.77, "ωB97M-V_SMD_solvation_energy_kJ_per_mol": -1868.9, "B3LYP-D4_zero_point_energy_kJ_per_mol": 496.5, "symmetry_number": 4, "searched": {"relaxations by the learned potential": 528, "constitutions ranked by DFT": 26, "forms that DFT began to relax": 9}, "other_forms": [{"form": "[Cr(C₂H₃N₃)(H₂O)₅]³⁺", "spin": "quartet", "shape": "octahedral", "donors": {"ring N (like atom 1) of C₂H₃N₃": 1, "H₂O": 5}, "the_ligands'_movable_protons_are_on": {"ring N (like atom 3)": 1}, "free_energy_above_it_with_no_outer_waters_kJ_per_mol": {"ωB97M-V": 2.5, "PBE0-D3(BJ)": 0.7, "r²SCAN-D4": -0.5, "LC-ωPBE-D3(BJ)": 2.1}}], "B3LYP-D4_harmonic_wavenumbers_cm⁻¹": "26 69 99 110 116 129 146 160 167 178 182 195 201 202 206 234 252 291 383 397 406 413 436 447 460 479 495 503 647 664 699 721 724 725 749 754 906 916 981 1030 1076 1167 1188 1290 1322 1432 1532 1575 1583 1584 1586 1592 1594 3295 3300 3568 3702 3703 3704 3708 3714 3778 3779 3780 3781 3788", "B3LYP-D4_atoms_Å": "Cr 0.000 0.000 0.000; C 2.512 -1.755 0.039; N 1.658 -0.915 0.711; C 2.156 -0.841 1.952; N 3.244 -1.600 1.997; N 3.489 -2.186 0.804; H 2.389 -2.027 -1.006; H 1.754 -0.268 2.785; O -0.322 0.828 1.786; O 0.309 -0.799 -1.804; O -1.631 0.939 -0.723; O 1.100 1.571 -0.556; O -1.090 -1.596 0.490; H 3.857 -1.760 2.799; H -1.091 0.524 2.302; H -0.295 1.800 1.851; H -0.313 -1.483 -2.112; H 0.468 -0.193 -2.549; H -2.311 1.235 -0.092; H -2.093 0.550 -1.487; H 0.626 2.397 -0.764; H 1.884 1.815 -0.032; H -0.822 -2.141 1.252; H -2.057 -1.484 0.545", "forms_compared_with_outer_waters": {"about": "Each is from its own search, and as DFT left it. Their free energies are by ωB97M-V and the learned potential's vibrations, and are unsure by about 10 kJ/mol. ", "forms": [{"form": "[Cr(C₂H₃N₃)(H₂O)₅]³⁺", "spin": "quartet", "shape": "octahedral", "donors": {"ring N (like atom 3) of C₂H₃N₃": 1, "H₂O": 5}, "the_ligands'_movable_protons_are_on": {"ring N (like atom 1)": 1}, "free_energy_kJ_per_mol": 0}, {"form": "[Cr(C₂H₃N₃)(H₂O)₅]³⁺", "spin": "quartet", "shape": "octahedral", "donors": {"ring N (like atom 1) of C₂H₃N₃": 1, "H₂O": 5}, "the_ligands'_movable_protons_are_on": {"ring N (like atom 3)": 1}, "free_energy_kJ_per_mol": 15}]}, "its_clusters_with_outer_waters": [{"hydrogen_bonds_given_to_the_outer_waters": 10, "hydrogen_bonds_taken_from_them": 1, "ωB97M-V_charge_on_them_e": 0.91, "B3LYP-D4_bonds_to_the_centre_Å": {"ring N (like atom 3) of C₂H₃N₃": [2.05], "H₂O": [1.977, 1.991, 1.992, 1.993, 2.021]}, "ωB97M-V_chemical_potential_less_that_with_no_outer_waters_kJ_per_mol": -94.1}], "the_first_cluster's_B3LYP-D4_atoms_Å": "Cr 0.000 0.000 0.000; C 2.549 -1.659 -0.505; N 1.907 -0.712 0.244; C 2.796 -0.350 1.171; N 3.908 -1.054 0.970; N 3.774 -1.890 -0.084; H 2.095 -2.163 -1.355; H 2.658 0.387 1.958; O 0.007 0.569 1.908; O 0.003 -0.606 -1.899; O -1.869 0.754 -0.149; O 0.766 1.706 -0.639; O -0.652 -1.822 0.475; H 4.776 -1.016 1.507; H -0.660 0.114 2.505; H -0.054 1.545 2.108; H -0.833 -1.033 -2.236; H 0.310 0.046 -2.593; H -2.561 0.349 0.450; H -2.266 0.839 -1.063; H 0.176 2.272 -1.214; H 1.310 2.295 -0.033; H -0.438 -2.223 1.358; H -1.580 -2.091 0.229; O 0.859 1.121 -3.728; H 0.533 0.934 -4.622; H 0.489 1.991 -3.503; O 2.157 3.207 1.013; H 2.401 4.071 0.648; H 1.414 3.383 1.637; O -1.742 -0.706 3.417; H -1.837 -0.419 4.359; H -1.308 -1.586 3.425; O -0.184 -2.930 2.875; H -0.431 -3.866 2.947; H 0.722 -2.875 3.222; O -2.798 1.059 -2.621; H -2.751 0.106 -2.870; H -3.730 1.313 -2.697; O -0.168 3.187 2.415; H -0.888 3.462 1.792; H -0.438 3.472 3.301; O -3.607 -0.375 1.500; H -3.037 -0.512 2.301; H -4.392 0.114 1.790; O -3.157 -2.409 -0.219; H -3.562 -1.757 0.402; H -3.518 -3.278 0.011; O -2.025 0.080 6.015; H -1.318 0.672 6.318; H -2.844 0.576 6.176; O -0.882 3.118 -2.192; H -1.544 2.447 -2.467; H -1.314 3.577 -1.444; O -1.970 3.526 0.424; H -2.874 3.823 0.609; H -2.033 2.555 0.290; O -2.330 -1.618 -2.706; H -2.397 -2.305 -3.386; H -2.734 -1.989 -1.884"}], "run_times": ["a search by a learned potential (OrbMol-v2, with a cheap continuum), with single points by B3LYP-D4 in C-PCM water in PySCF, 4 runs (3 to 24 atoms): 18 to 341 s each on 8 vCPUs (AMD EPYC, Intel Xeon).", "relaxation of the likeliest forms by B3LYP-D4 in C-PCM water, in PySCF (19 atoms): 407 s on 8 vCPUs (AMD EPYC).", "a search by a learned potential (OrbMol-v2, with a cheap continuum), with single points and forces by B3LYP-D4 in C-PCM water in PySCF, 3 runs (19 to 24 atoms): 285 to 902 s each on 8 vCPUs (AMD EPYC, Intel Xeon).", "relaxation of the likeliest forms by B3LYP-D4 in C-PCM water, in PySCF, 2 runs (3 to 8 atoms): 17 to 44 s each on 4 vCPUs (AMD EPYC).", "vibrations by B3LYP-D4 in C-PCM water, in PySCF, 2 runs (3 to 8 atoms): 5 to 62 s each on 4 vCPUs (AMD EPYC).", "def2-TZVPD single points in PySCF, in four functionals in SMD water, and in ωB97M-V also in C-PCM and a vacuum, 9 runs (3 to 24 atoms): 11 to 1,390 s each on 4 vCPUs (AMD EPYC, Intel Xeon).", "vibrations by B3LYP-D4 in C-PCM water, in PySCF, 3 runs (19 to 24 atoms): 349 to 934 s each on 16 vCPUs (AMD EPYC).", "a search of outer waters by a learned potential (OrbMol-v2, with a cheap continuum), 8 runs (44 to 60 atoms): 605 to 1,019 s each on 32 vCPUs (AMD EPYC, Intel Xeon).", "relaxation with outer waters by B3LYP-D4 in C-PCM water, in PySCF, 6 runs (44 to 55 atoms): 395 to 1,339 s each on 16 vCPUs (AMD EPYC, Intel Xeon).", "vibrations with outer waters by B3LYP-D4 in C-PCM water, in PySCF, 16 runs (44 to 60 atoms): 1,163 to 3,107 s each on 32 vCPUs (AMD EPYC, Intel Xeon).", "def2-TZVPD single points in PySCF, in three functionals in SMD water, 6 runs (44 to 55 atoms): 509 to 2,023 s each on 16 vCPUs (AMD EPYC, Intel Xeon).", "relaxation of the likeliest forms by B3LYP-D4 in C-PCM water, in PySCF (24 atoms): 721 s on 16 vCPUs (AMD EPYC).", "relaxation with outer waters by B3LYP-D4 in C-PCM water, in PySCF, 2 runs (60 atoms): 712 to 1,265 s each on 32 vCPUs (AMD EPYC).", "def2-TZVPD single points in PySCF, in three functionals in SMD water, 2 runs (60 atoms): 1,497 to 1,507 s each on 32 vCPUs (AMD EPYC, Intel Xeon)."]}